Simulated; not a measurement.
{"kind": "a ferroelectric domain wall in a random alloy", "material": "Hf₀.₃₇₅Zr₀.₆₂₅O₂", "phase": "the polar orthorhombic phase (Pca2₁), with its long axis a, its polar and spacer layers of oxygen stacked along b, and its polar axis c. Its non-polar parent is taken as the cubic fluorite", "condition": "on its own relaxed lattice", "wall": "180° wall on (010), with the tetragonal pattern kept and the polar layers in register", "domains": "B is A under the operation (−a,b,−c) about a cation's site of the cubic fluorite. The tetragonal pattern is the oxygen columns' alternating shift along a.", "route": "As the wall moves, each oxygen stays within its own tetrahedron of cations.", "method": "Plane-wave PAW DFT at 0 K, with no applied field and no zero-point energy, in the DFT code, whose builds are named with the runs below. The main method is r²SCAN+rVV10, on whose forces the structures were relaxed. The periodic cell has 216 sites and two walls, and is 45 Å long. It holds one random arrangement (number 1), with the guests spread evenly over the planes, and its lattice is the single domain's, relaxed in the host's shape. The wall's energy is the mean of four walls, from two cells in which the domains have changed places, so that the alloy's local preference for either domain cancels. One wall was then put at four places, 5.0 Å apart, which climbing elastic bands join. The learned potential PET-MAD proposed starts and steps. It relaxed 6 shaken copies of each single domain, 11 of each place of the wall and several starting paths for each band, and DFT tried the lowest. A copy of a single domain in which a row had reversed wasn't counted, though in a rich alloy one can be lower. The values in r²SCAN, PBEsol, LDA and HSE06 are single points on the main method's structures, stretched as each one's lattice of the pure host is, which tend to agree better than separate relaxations would. At this wall the LDA can favour the form halfway through a step, where it usually has no point. So its barriers, which count from a band's ends, can lie far under its highest climbs, as they did by 21 to 69% in three alloys that are rich in Zr. In a rich alloy the pure host's stretch leaves the other methods under stress. The DFT code's energies are on a shifted 2×2×1 k-mesh, at a cutoff of 540 eV (510 in HSE06). Its search for lower electronic states was on for each of those points, which were closed shells, without spin. No mean is given in the LDA.", "numerical_checks": "One arrangement in a small cell is only a sample. Along one series of AlScN the wall's energy strayed from a smooth trend by up to about 20%. Barriers hold only for the cell that is named, since in AlN eight lone defects' effects on one changed by 100% of their mean size, on average, in a cell of twice the area.", "series": ["The 180° wall on (010), with the tetragonal pattern kept and the polar layers in register, moving so that each oxygen stays within its own tetrahedron of cations, in HfO₂ alloyed with Zr, in arrangement 1, changing the share of its Hf that is replaced", "The 180° wall on (010), with the tetragonal pattern kept and the polar layers in register, moving so that each oxygen stays within its own tetrahedron of cations, in HfO₂ with about 62% of its Hf replaced, in arrangement 1, changing the guests"], "lab_check": "No measured wall energy, barrier or binding energy was found for HfO₂ or ZrO₂, so these values are unchecked. Of the first twelve 180° walls calculated in Hf₀.₅Zr₀.₅O₂, the main method's lowest is the one that is locally Pbca, which is the one that has been imaged (PMC8814215). That is a weak test, since earlier calculations agree. A preprint's line scans find more La at two of HfO₂'s walls than in the domains (arXiv:2603.15041), and our mark, set beforehand, was that La paired with a vacancy binds by over 0.05 eV at more than half of the walls. It does so at four of the six that were calculated, one of them by only 0.07 eV, and the other two give no binding, since the vacancy hops. That too is weak, as it tests only a sign, and our rule for telling a hop was settled after those runs.", "wall_energy_mJ_per_m2": {"r²SCAN+rVV10": 365, "r²SCAN": 333, "PBEsol": 343, "HSE06": 317}, "mean_barrier_of_the_three_steps_in_both_directions_mJ_per_m2": {"r²SCAN+rVV10": 32, "r²SCAN": 35, "PBEsol": 31, "HSE06": 34}, "frame": "The wall lies in the xy plane, with the domain A above it and B below, and a step moves it upwards, so that B grows. From the non-polar parent, A's cations are shifted against its anions towards +x, and B's towards −x, and at a 90° wall both towards +z as well. A row is a line of atoms along x.", "steps": [{"band": 1, "cations_beside_the_oxygens_that_move": {"Hf": 3, "Zr": 5}, "barrier_upwards_and_downwards_eV": {"r²SCAN+rVV10": [0.096, 0.1], "r²SCAN": [0.106, 0.11], "PBEsol": [0.094, 0.098], "HSE06": [0.107, 0.111]}}, {"band": 2, "cations_beside_the_oxygens_that_move": {"Zr": 5, "Hf": 3}, "barrier_upwards_and_downwards_eV": {"r²SCAN+rVV10": [0.137, 0.077], "r²SCAN": [0.142, 0.088], "PBEsol": [0.125, 0.079], "HSE06": [0.128, 0.096]}}, {"band": 3, "cations_beside_the_oxygens_that_move": {"Hf": 3, "Zr": 5}, "barrier_upwards_and_downwards_eV": {"r²SCAN+rVV10": [0.086, 0.152], "r²SCAN": [0.097, 0.159], "PBEsol": [0.086, 0.138], "HSE06": [0.141]}}], "in_r²SCAN+rVV10": {"lattice_Å": {"a": 5.255, "b": 5.046, "c": 5.068}, "shift_between_the_domains_as_a_share_of_the_pure_host's": 0.996, "wall's_area_in_the_cell_Å2": 53.3, "pure_host's_wall_energy_mJ_per_m2": 420, "bonds_and_charges": {"about": "An ion's neighbours are the counter-ions within 1.27 times the mean of its three shortest bonds.", "in_a_single_domain": {"O": {"least_and_most_Bader_charge": [-1.37, -1.34]}, "Zr": {"ions_by_number_of_neighbours": {"7": 45}, "shortest_mean_longest_bond_Å": [2.027, 2.159, 2.257], "least_and_most_Bader_charge": [2.69, 2.7]}, "Hf": {"ions_by_number_of_neighbours": {"7": 27}, "shortest_mean_longest_bond_Å": [2.024, 2.146, 2.242], "least_and_most_Bader_charge": [2.73, 2.73]}}, "within_2.9_Å_of_the_walls": {"O": {"least_and_most_Bader_charge": [-1.38, -1.32]}, "Zr": {"ions_by_number_of_neighbours": {"7": 9}, "shortest_mean_longest_bond_Å": [2.017, 2.177, 2.431], "least_and_most_Bader_charge": [2.69, 2.7]}, "Hf": {"ions_by_number_of_neighbours": {"7": 7}, "shortest_mean_longest_bond_Å": [2.013, 2.161, 2.415], "least_and_most_Bader_charge": [2.73, 2.74]}}}}, "gap_on_the_k-mesh,_which_misses_Γ,_in_a_single_domain_and_with_the_walls_eV": {"r²SCAN+rVV10": [4.67, 4.52], "HSE06": [5.77, 5.62]}, "structure_in_r²SCAN+rVV10": {"about": "The atoms within 2.9 Å of the plane where the domains were joined, in Å.", "cell": [[5.068, 5.255, 0.0], [-5.068, 5.255, 0.0], [0.06, -0.02, 45.588]], "atoms": ["O 1.675 1.824 -2.819", "O -0.871 6.023 -2.809", "O 1.764 4.489 -2.263", "O 4.292 3.368 -2.268", "O 1.676 7.074 -2.782", "O -0.836 0.767 -2.835", "O -3.293 4.481 -2.275", "O -0.765 3.349 -2.261", "Zr 0.073 -0.084 -1.231", "Zr 2.592 2.691 -1.220", "Zr 0.072 5.180 -1.219", "Hf -2.460 2.718 -1.223", "O 1.268 1.144 -0.003", "O -1.262 6.735 0.005", "O 1.275 3.697 0.017", "O 3.807 4.186 0.000", "O 1.275 6.393 0.025", "O -1.277 1.482 -0.001", "O -3.793 3.692 0.000", "O -1.271 4.181 0.000", "Zr -0.076 2.704 1.232", "Zr -2.603 5.178 1.236", "Zr -0.056 7.959 1.231", "Hf 2.482 5.165 1.223", "O 0.848 1.845 2.826", "O -1.675 6.048 2.822", "O 0.786 4.523 2.273", "O 3.293 3.383 2.262", "O 0.856 7.124 2.841", "O -1.686 0.790 2.819", "O -4.312 4.521 2.268", "O -1.763 3.388 2.287"]}, "run_times": ["r²SCAN+rVV10 relaxation of the unit cell, with starts or steps proposed by the learned potential PET-MAD, and its Berry phases (12 atoms): 73 s on 8 vCPUs (AMD EPYC).", "r²SCAN+rVV10 relaxations and elastic bands of a clean wall in the DFT code, with starts or steps proposed by the learned potential PET-MAD (108 atoms): 2,751 s on 8 vCPUs (AMD EPYC).", "r²SCAN+rVV10 single points, with a search for lower electronic states (108 atoms): 905 s on 8 vCPUs (AMD EPYC).", "r²SCAN+rVV10 relaxations of the alloy's two single domains, in the DFT code, with starts or steps proposed by the learned potential PET-MAD (216 atoms): 507 s on 16 vCPUs (AMD EPYC).", "r²SCAN+rVV10 relaxations of the alloy with the wall at one place, in the DFT code, with starts or steps proposed by the learned potential PET-MAD, 5 runs (216 atoms): 263 to 663 s each on 16 vCPUs (AMD EPYC).", "r²SCAN+rVV10 elastic bands of one step of the wall, in the DFT code, with starts or steps proposed by the learned potential PET-MAD, 3 runs (216 atoms): 1,172 to 1,383 s each on 16 vCPUs (AMD EPYC).", "r²SCAN+rVV10 single points, with a search for lower electronic states (216 atoms): 2,313 s on 16 vCPUs (AMD EPYC).", "r²SCAN relaxation of the unit cell, with starts or steps proposed by the learned potential PET-MAD, and its Berry phases (12 atoms): 61 s on 8 vCPUs (AMD EPYC).", "r²SCAN single points, with a search for lower electronic states (216 atoms): 2,882 s on 16 vCPUs (AMD EPYC).", "PBEsol relaxation of the unit cell, with starts or steps proposed by the learned potential PET-MAD, and its Berry phases (12 atoms): 63 s on 8 vCPUs (AMD EPYC).", "PBEsol single points, with a search for lower electronic states (216 atoms): 448 s on 16 vCPUs (AMD EPYC).", "LDA relaxation of the unit cell, with starts or steps proposed by the learned potential PET-MAD, and its Berry phases (12 atoms): 55 s on 8 vCPUs (AMD EPYC).", "LDA single points, with a search for lower electronic states (216 atoms): 642 s on 16 vCPUs (AMD EPYC).", "HSE06 relaxation of the unit cell, with starts or steps proposed by the learned potential PET-MAD (12 atoms): 63 s on 8 vCPUs (AMD EPYC).", "HSE06 single points, with a search for lower electronic states (216 atoms): 272 s on one H200."]}